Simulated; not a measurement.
{"formula": "NbReSi", "space_group": "P-62m", "property": "core-level binding energy in X-ray photoemission", "of": {"line": "Re 4f7/2"}, "method": {"name": "HSE06 without the valence electrons' spin–orbit coupling, with a core electron lifted to the Fermi level on one atom in a supercell of 72 atoms, and the valence electrons relaxed (ΔSCF)", "program": "dft", "known_error": "In our tests without moments, this calculation in HSE06 put 15 measured lines of elements past Ti too low by 0.4 to 2.8 eV, so only differences between one element's crystals should be set against measurements."}, "notes": ["The energies are the calculation's own, with no measured line to set their scale. In the supercell, the DFT code's search for a lower state of the electrons was off. Satellites, vibrations and surfaces are left out.", "The remaining notes are on the crystal's structure and ground state.", "A real form can lie above another if it is made at high pressure or temperature. DFT can also misrank two forms, as r²SCAN puts rutile above anatase, and hcp Co above bcc."], "caution": "The crystal's structure or ground state is in some doubt; see the notes after the results.", "structure": {"cell": {"a": 6.826, "c": 3.312}, "sites": [["Nb", "3f", 0.4024, 0, 0], ["Re", "3g", 0.7426, 0, 0.5], ["Si", "1a", 0, 0, 0], ["Si", "2d", "1/3", "2/3", 0.5]], "relaxed_in": "r²SCAN", "starting_structure": "a calculated one from the Materials Project"}, "values": {"binding_energy_from_the_fermi_level_eV": 40.36, "counted_from": "the Fermi level"}, "ground_state": {"method": "r²SCAN", "program": "dft", "energy_above_hull_meV_per_atom": 9, "magnetic_order": "none"}, "notes_on_the_results": {"notes": ["The same calculation in plain r²SCAN gives 41.02 eV. Part of that difference is the core's own, and alike in all of the element's crystals.", "The remaining notes are on the crystal's structure and ground state.", "The crystal lies 9 meV per atom above another structure of this formula, one from the Materials Project in space group Ima2."]}, "run_times": {"this_property": ["HSE06 single point (9 atoms, 256 k-points): 36 s on 16 vCPUs (AMD EPYC).", "HSE06 ΔSCF core-level binding energy from a ground state and a spin-polarised core-hole run (72 atoms, 32 k-points): 3.3 h on 32 vCPUs (Intel Xeon).", "r²SCAN single point (9 atoms, 256 k-points): 28 s on 4 vCPUs (Intel Xeon).", "r²SCAN ΔSCF core-level binding energy from a ground state and a spin-polarised core-hole run (72 atoms, 32 k-points): 6.5 min on 16 vCPUs (Intel Xeon).", "Together these used 108 vCPU-hours."]}}